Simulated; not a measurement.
{"title": "Co-reactant's ligand exchange, on β-Si₃N₄(0001) with 6.0 NH₂ and 6.0 NH per nm²: first Hf(NEtMe)₄ binds at N–H and loses NEtMe as HNEtMe; then NH₃ replaces the grafted group's NEtMe with NH₂, releasing HNEtMe; and in this step NH₃ replaces the grafted group's NEtMe with NH₂, releasing HNEtMe", "sort": "co-reactant's ligand exchange", "process": "Steps of this sort occur in a co-reactant's half-cycle of atomic layer deposition. These molecules and this surface are one of many combinations that were calculated for comparison, and need not be a working process.", "equation": "N–Hf(NH₂)(NEtMe)₂* + NH₃ → N–Hf(NH₂)₂(NEtMe)* + HNEtMe", "notation": "A star marks what is bound to the surface. The atoms before a grafted atom count the surface's hydrogens that its ligands have taken, and it may be bonded to more. NEtMe is ethylmethylamido.", "surface": "β-Si₃N₄(0001) with 6.0 NH₂ and 6.0 NH per nm², carrying the product of N–H* + Hf(NEtMe)₄ → N–Hf(NEtMe)₃* + HNEtMe, and then of N–Hf(NEtMe)₃* + NH₃ → N–Hf(NH₂)(NEtMe)₂* + HNEtMe. Its Hf atom is bonded to one NH and one NH₂ of the face's own", "molecules": ["Hf(NEtMe)₄, tetrakis(ethylmethylamido)hafnium (TEMAH)", "NH₃, ammonia", "HNEtMe, ethylmethylamine"], "series": [{"series": "on β-Si₃N₄(0001) with 6.0 NH₂ and 6.0 NH per nm²: first HfL₄ binds at N–H and loses L as HL; then NH₃ replaces the grafted group's L with NH₂, releasing HL; and in this step NH₃ replaces the grafted group's L with NH₂, releasing HL", "what_changes": "the ligand L", "here": "NEtMe"}, {"series": "on β-Si₃N₄(0001) with 6.0 NH₂ and 6.0 NH per nm²: NH₃ replaces one NEtMe of grafted Hf(NEtMe)₄ after another", "what_changes": "the number of ligands already replaced", "here": 1}], "method": {"slab": "The slab was cut from the bulk crystal, with five atomic planes. Its lowest layers are held at the bulk's places, and their cut bonds are capped with H. Its top was annealed with the learned potential PET-MAD-S 1.6, and r²SCAN+rVV10 then chose among several forms. The cell has r²SCAN+rVV10's own lattice constants. The crystal's own narrow channels run straight through the slab, to its held back. For this record DFT relaxed all but the 60 held atoms of the slab's 186 (HfSi₄₅C₆H₆₂N₇₂), in a periodic cell of 13.16 by 13.16 Å at 120° (1.50 nm²) that is 27.5 Å high.", "dft": "Plane-wave PAW DFT in our DFT code, with a cutoff of 510 eV (around which the plane waves fade out), the Γ point alone, Gaussian smearing of 0.01 eV and a dipole correction. Each gas is one molecule in a box, at the same cutoff. Structures were converged on r²SCAN+rVV10's own forces, to 0.03 eV/Å unless a doubt says otherwise, by our optimiser, in which a learned potential only chooses the next point. Each energy is then a single point with a search for lower electronic states, magnetic ones included. The values in HSE06-D3(BJ), rev-vdW-DF2, RPBE and ωB97M-V are such single points on r²SCAN+rVV10's structures, and not those methods' own minima or saddles. RPBE has no dispersion term, so can put a state that dispersion binds, as it does a large adsorbed molecule, far too high.", "search": "Paths were searched with the potential PET-MAD (PET-MAD-S 1.6, learned from r²SCAN without spin), with D3(BJ) added. From 7 choices of reacting atoms it relaxed 241 poses with the bonds half made, tried to climb from 35 of them to saddles, and drove the bonds from 20 other starts, and found 40 paths, repeats included. The choices were of these sorts: at the grafted Hf, with the molecule's hydrogen going straight to the NEtMe; at the grafted Hf, with the molecule's proton passed on by an NH₂ bonded to one Si; at the grafted Hf, with the molecule's proton passed on by an NH bonded to one Hf and one Si; at the grafted Hf, with the molecule's proton passed on by an NH bonded to two Si; at the grafted Hf, with the molecule's proton passed on by an NH₂ bonded to one Hf and one Si. A second learned potential made 158 further searches for saddles and relaxed 200 poses of the adsorbed gas. 7 of the lowest paths were then tried in DFT. The record gives one that runs downhill from the gas if there is one, and otherwise the lowest, preferring those without side reactions. Each saddle has a negative curvature in DFT, and was followed down on both sides. A lower path, or another reaction altogether, may exist. Any barrier between the gas and the path's start wasn't searched for in DFT.", "zero_point_terms": "They are harmonic, from the vibrations of 12 atoms at and around the reacting bonds, with all the others held. Each is for r²SCAN+rVV10's own states, and needn't suit a method whose value is between others. None is given for a value whose free molecule isn't wholly among those atoms.", "warnings": "The optimiser's points go through the program's interface for dynamics, which can warn of a trajectory's energy whenever the search jumps to an unrelated structure. A real change of electronic state at a given structure shows against its single point, and is then listed as a doubt."}, "known_errors": ["This sort of step missed our check against measurements. Against 4 measured apparent activation energies, of silanes with silica's OH and of water with Al–CH₃, with zero-point terms added, r²SCAN+rVV10 was off by 0.27 eV on average (31% of their mean size), and too low in 2. On the same structures the error was 0.26 eV (30%) in HSE06-D3(BJ), 0.28 eV (33%) in rev-vdW-DF2, 0.48 eV (56%) in RPBE. Of 5 differences over 0.3 eV between those cases, r²SCAN+rVV10 had the right sign in 3, and was off by 0.45 eV (55%) on average. One reference was measured in supercritical CO₂, and one is our slope through two measured rates. No barrier of a metal precursor, or on a nitride, was checked. As a rough test of energies, one molecule's ligand exchanges in r²SCAN+rVV10 released this share of a whole cycle's measured heat, which includes the film's condensation: 72% for Al₂O₃.", "In 97 random steps of this kind, searched with one potential, a second search with twice the tries found a path more than 0.1 eV lower, or one with no barrier, in 16, where barriers averaged 0.9 eV. Three slower ones hadn't ended, and neither search can find a mechanism that wasn't among its routes.", "On our structures, mostly of non-metals, VASP's single points repeated 133 of r²SCAN+rVV10's barriers to 0.008 eV on average (1% of their mean size), and 159 reaction energies to 0.012 eV (1%). A finer k-mesh moved such values by under 0.01 eV on average (under 1%), and by 0.17 eV at most.", "Energies are electronic ones, extrapolated to no smearing, with no zero-point, thermal or entropy terms and no spin–orbit coupling. They hold for this slab and coverage, and the slab's size wasn't varied for this case."], "reacting_bonds": {"site_and_mechanism": "at the grafted Hf, with the molecule's hydrogen going straight to the NEtMe", "bonds_to_form": ["H188–N162", "Hf159–N187"], "bonds_to_break": ["N187–H188"], "bonds_free_to_break_or_stay": ["Hf159–N162"]}, "outcome": "One saddle was found on the path. The path's largest rise is from the adsorbed complex to the products apart.", "values": [{"quantity": "barrier", "definition": "The energy of the saddle less that of the adsorbed complex. The path itself starts 0.28 eV above the latter, and no barrier between those two was calculated.", "eV": {"r²SCAN+rVV10": 0.87, "HSE06-D3(BJ)": 0.88, "rev-vdW-DF2": 0.82, "RPBE": 0.49, "ωB97M-V": 1.02}, "agreement": "The slab's 4 methods with dispersion span 0.20 eV, or 23% of r²SCAN+rVV10's value.", "zero_point_term_to_add_eV": {"r²SCAN+rVV10": -0.13}}, {"quantity": "saddle's energy from the gas", "definition": "The energy of the saddle less that of the reactants apart. It's negative where the saddle lies below the gas's level.", "eV": {"r²SCAN+rVV10": 0.27, "HSE06-D3(BJ)": 0.28, "rev-vdW-DF2": 0.28, "RPBE": 0.43, "ωB97M-V": 0.46}, "agreement": "The slab's 4 methods with dispersion agree on the sign, and span 0.19 eV, or 70% of r²SCAN+rVV10's value. RPBE, without dispersion, has the same sign as r²SCAN+rVV10.", "zero_point_term_to_add_eV": {"r²SCAN+rVV10": -0.04}}, {"quantity": "reverse barrier", "definition": "The energy of the saddle less that of the path's end.", "eV": {"r²SCAN+rVV10": 0.41, "HSE06-D3(BJ)": 0.41, "rev-vdW-DF2": 0.37, "RPBE": 0.34, "ωB97M-V": 0.56}, "agreement": "The slab's 4 methods with dispersion span 0.19 eV, or 46% of r²SCAN+rVV10's value.", "zero_point_term_to_add_eV": {"r²SCAN+rVV10": -0.13}}, {"quantity": "largest rise", "definition": "Each method's own largest rise from one state to a later one, between the reactants and the products, among the states that it calculated. In r²SCAN+rVV10 it's from the adsorbed complex to the products apart.", "eV": {"r²SCAN+rVV10": 1.04, "HSE06-D3(BJ)": 0.96, "rev-vdW-DF2": 0.88, "RPBE": 0.49, "ωB97M-V": 1.07}, "agreement": "The slab's 4 methods with dispersion span 0.19 eV, or 18% of r²SCAN+rVV10's value."}, {"quantity": "adsorption energy", "definition": "The energy of the adsorbed complex less that of the reactants apart. It's negative where the gas binds, before it reacts. Only places near the reacting sites were searched.", "eV": {"r²SCAN+rVV10": -0.59, "HSE06-D3(BJ)": -0.6, "rev-vdW-DF2": -0.53, "RPBE": -0.06, "ωB97M-V": -0.56}, "agreement": "The slab's 4 methods with dispersion agree on the sign, and span 0.07 eV, or 12% of r²SCAN+rVV10's value. RPBE, without dispersion, has the same sign as r²SCAN+rVV10.", "zero_point_term_to_add_eV": {"r²SCAN+rVV10": 0.09}}, {"quantity": "reaction energy", "definition": "The energy of the products apart less that of the reactants apart. It's negative where the step releases energy. The surface after was relaxed from this path's end, and may not be in its lowest form.", "eV": {"r²SCAN+rVV10": 0.44, "HSE06-D3(BJ)": 0.36, "rev-vdW-DF2": 0.35, "RPBE": -0.51, "ωB97M-V": 0.51}, "agreement": "The slab's 4 methods with dispersion agree on the sign, and span 0.16 eV, or 36% of r²SCAN+rVV10's value. RPBE, without dispersion, has the opposite sign to r²SCAN+rVV10."}, {"quantity": "reaction energy to the lowest product found", "definition": "The same equation's energy, to the lowest product of a separate search over sites and conformers, which a learned potential proposed and DFT relaxed. No path to that product was calculated. This case's series take this value. Its route or site, before it relaxed: at the grafted Hf, with the molecule's hydrogen going straight to the NEtMe. In it Hf159 is bonded to N187, N174, N184, N134 and N142; N187 is bonded to H189, H190 and Hf159. It's the lower of the two in r²SCAN+rVV10, but in RPBE the product of the plain reaction energy lies lower.", "eV": {"r²SCAN+rVV10": 0.22, "HSE06-D3(BJ)": 0.22, "rev-vdW-DF2": 0.22, "RPBE": -0.24, "ωB97M-V": 0.22}, "agreement": "The slab's 4 methods with dispersion agree on the sign, and span 0.00 eV, or 0% of r²SCAN+rVV10's value. RPBE, without dispersion, has the opposite sign to r²SCAN+rVV10."}, {"quantity": "reaction energy before anything leaves", "definition": "The energy of the path's end less that of the reactants apart.", "eV": {"r²SCAN+rVV10": -0.14, "HSE06-D3(BJ)": -0.13, "rev-vdW-DF2": -0.09, "RPBE": 0.09, "ωB97M-V": -0.1}, "agreement": "The slab's 4 methods with dispersion agree on the sign, and span 0.05 eV, or 36% of r²SCAN+rVV10's value. RPBE, without dispersion, has the opposite sign to r²SCAN+rVV10.", "zero_point_term_to_add_eV": {"r²SCAN+rVV10": 0.09}}, {"quantity": "desorption energy of what leaves", "definition": "The energy of the products apart less that of the path's end. It includes the surface's relaxation afterwards, and no barrier to it was searched for.", "eV": {"r²SCAN+rVV10": 0.58, "HSE06-D3(BJ)": 0.49, "rev-vdW-DF2": 0.44, "RPBE": -0.6, "ωB97M-V": 0.61}, "agreement": "The slab's 4 methods with dispersion agree on the sign, and span 0.17 eV, or 29% of r²SCAN+rVV10's value. RPBE, without dispersion, has the opposite sign to r²SCAN+rVV10."}], "rate_constants": {"about": "log₁₀ of rates in s⁻¹ over one saddle at one site, by harmonic transition-state theory. Each takes its method's energies, and r²SCAN+rVV10's quantum vibrations of the atoms that the zero-point terms cover, with those under 50 cm⁻¹ raised to that. The spread is that of the methods with dispersion. It isn't the whole error, since tunnelling, other paths, anharmonic motion and the other atoms' entropy are left out. None is given where a barrier is too low for the theory, or from a molecule that the method binds by under 3kT. They haven't been checked against measurements, and aren't rates of growth or etching.", "tables": [{"of": "From the gas over the saddle. It's for a free site and an ideal gas at 1 Torr, and holds while adsorbed molecules mostly desorb again. None is given where they would mostly fill the site. The products lie above this saddle, so the whole step can be far slower.", "rates": [{"celsius": 100, "log10_per_second": {"r²SCAN+rVV10": -1.0, "HSE06-D3(BJ)": -1.1, "rev-vdW-DF2": -1.2, "RPBE": -3.1, "ωB97M-V": -3.5}, "spread_in_decades": 2.5}, {"celsius": 200, "log10_per_second": {"r²SCAN+rVV10": -0.4, "HSE06-D3(BJ)": -0.4, "rev-vdW-DF2": -0.5, "RPBE": -2.0, "ωB97M-V": -2.4}, "spread_in_decades": 2.0}, {"celsius": 300, "log10_per_second": {"r²SCAN+rVV10": 0.1, "HSE06-D3(BJ)": 0.0, "rev-vdW-DF2": 0.0, "RPBE": -1.3, "ωB97M-V": -1.6}, "spread_in_decades": 1.7}, {"celsius": 400, "log10_per_second": {"r²SCAN+rVV10": 0.4, "HSE06-D3(BJ)": 0.4, "rev-vdW-DF2": 0.3, "RPBE": -0.7, "ωB97M-V": -1.0}, "spread_in_decades": 1.4}]}, {"of": "From the adsorbed complex over the saddle. The molecule can desorb instead, so this doesn't rank gases by how readily they react. The products lie above this saddle, so the whole step can be far slower.", "rates": [{"celsius": 100, "log10_per_second": {"r²SCAN+rVV10": 2.4, "HSE06-D3(BJ)": 2.3, "rev-vdW-DF2": 3.1, "RPBE": null, "ωB97M-V": 0.4}, "spread_in_decades": 2.7}, {"celsius": 200, "log10_per_second": {"r²SCAN+rVV10": 4.6, "HSE06-D3(BJ)": 4.4, "rev-vdW-DF2": 5.1, "RPBE": null, "ωB97M-V": 2.9}, "spread_in_decades": 2.2}, {"celsius": 300, "log10_per_second": {"r²SCAN+rVV10": 5.9, "HSE06-D3(BJ)": 5.9, "rev-vdW-DF2": 6.4, "RPBE": null, "ωB97M-V": 4.6}, "spread_in_decades": 1.8}, {"celsius": 400, "log10_per_second": {"r²SCAN+rVV10": 6.9, "HSE06-D3(BJ)": 6.9, "rev-vdW-DF2": 7.3, "RPBE": null, "ωB97M-V": 5.8}, "spread_in_decades": 1.5}]}, {"of": "Backwards from the path's end over the saddle. The molecule can desorb instead, so this doesn't rank gases by how readily they react.", "rates": [{"celsius": 100, "log10_per_second": {"r²SCAN+rVV10": 8.9, "HSE06-D3(BJ)": 8.9, "rev-vdW-DF2": 9.4, "RPBE": null, "ωB97M-V": 6.9}, "spread_in_decades": 2.5}, {"celsius": 200, "log10_per_second": {"r²SCAN+rVV10": 9.7, "HSE06-D3(BJ)": 9.7, "rev-vdW-DF2": 10.1, "RPBE": null, "ωB97M-V": 8.1}, "spread_in_decades": 2.0}, {"celsius": 300, "log10_per_second": {"r²SCAN+rVV10": 10.3, "HSE06-D3(BJ)": 10.3, "rev-vdW-DF2": 10.6, "RPBE": null, "ωB97M-V": 9.0}, "spread_in_decades": 1.6}, {"celsius": 400, "log10_per_second": {"r²SCAN+rVV10": 10.7, "HSE06-D3(BJ)": 10.7, "rev-vdW-DF2": 11.0, "RPBE": null, "ωB97M-V": 9.6}, "spread_in_decades": 1.4}]}]}, "states": {"about": "All of these are r²SCAN+rVV10's, unless a key names another method. An atom's number is its place in the cell, and a bonded neighbour is any atom within about 1.3 times the sum of the covalent radii, which at a saddle can be a mere contact. Energies count from the surface before the step, with any arriving gas far away. An imaginary wavenumber is from DFT's curvature along a direction that the optimiser's model gave, so its size is a lower limit. Stiff vibrations are the harmonic ones above 1300 cm⁻¹, of the atoms around the reacting bonds alone. A slab's gap and edges are those of the whole thin slab at its k-points, surface states and underside included, so they aren't the material's own. Where a molecule has no bound empty level, its LUMO is a state of its box. The dipole is the whole cell's, and is positive where its positive end is on top.", "in_order": [{"state": "the surface before the step", "is": "a minimum", "lengths_Å": {"Hf159–N162": 2.05}, "bonded_neighbours_Å": {"Hf159": "N162 2.05, N174 2.06, N184 2.10, N134 2.12, N142 2.57", "N162": "C163 1.45, C161 1.45, Hf159 2.05"}, "bader_charges_e": {"Hf159": 2.49, "N162": -1.23}, "gap_eV": {"r²SCAN+rVV10": 3.45, "HSE06-D3(BJ)": 4.02}, "band_edges_from_the_vacuum_eV": {"r²SCAN+rVV10": {"highest_filled": -4.43, "lowest_empty": -0.98}, "HSE06-D3(BJ)": {"highest_filled": -5.02, "lowest_empty": -1.0}}, "dipole_e_Å": 0.29}, {"state": "the arriving gas", "is": "a molecule of NH₃", "lengths_Å": {"N187–H188": 1.01}, "stiff_vibrations_per_cm": [1669, 1671, 3472, 3592, 3593], "bonded_neighbours_Å": {"N187": "H189 1.01, H188 1.01, H190 1.01", "H188": "N187 1.01"}, "bader_charges_e": {"N187": -1.05, "H188": 0.35}, "homo_lumo_gap_eV": {"r²SCAN+rVV10": 6.23, "HSE06-D3(BJ)": 6.76}}, {"state": "the adsorbed complex", "is": "a minimum off the path, the lowest that was found with the gas whole, which may lie at another site", "energy_eV": -0.59, "lengths_Å": {"N187–H188": 1.02, "N187–H148": 2.04, "H189–N135": 2.09}, "stiff_vibrations_per_cm": [1657, 1699, 3324, 3401, 3545], "bonded_neighbours_Å": {"N135": "H140 1.01, H137 1.01, Si87 1.75", "H148": "N142 1.03", "N187": "H190 1.01, H189 1.02, H188 1.02", "H188": "N187 1.02", "H189": "N187 1.02"}, "bader_charges_e": {"N135": -1.53, "H148": 0.44, "N187": -1.16, "H188": 0.4, "H189": 0.4, "sum over the atoms from the gas": -0.01}, "gap_eV": {"r²SCAN+rVV10": 3.42, "HSE06-D3(BJ)": 3.97}, "dipole_e_Å": 0.32}, {"state": "the path's start", "is": "a minimum", "energy_eV": -0.31, "lengths_Å": {"H188–N162": 3.16, "Hf159–N187": 2.37, "N187–H188": 1.01, "Hf159–N162": 2.08}, "other_bonds_since_the_reactants": "N142–Hf159 parted"}, {"state": "the saddle", "is": "a saddle", "energy_eV": 0.27, "lengths_Å": {"H188–N162": 1.29, "Hf159–N187": 2.35, "N187–H188": 1.32, "Hf159–N162": 2.24}, "angles_deg": {"N187–H188–N162": 147, "Hf159–N162–H188": 75, "H188–N187–Hf159": 71, "N162–Hf159–N187": 66}, "imaginary_wavenumber_per_cm": 1172, "stiff_vibrations_per_cm": [1512, 1636, 1690, 3471, 3563], "bonded_neighbours_Å": {"Hf159": "N134 2.04, N174 2.05, N184 2.05, N162 2.24, N187 2.35, H188 2.28", "N162": "H188 1.29, C163 1.45, C161 1.46, Hf159 2.24", "N187": "H189 1.01, H190 1.02, H188 1.32, Hf159 2.35", "H188": "N162 1.29, N187 1.32, Hf159 2.28"}, "bader_charges_e": {"Hf159": 2.51, "N162": -1.24, "N187": -1.3, "H188": 0.48}, "gap_eV": {"r²SCAN+rVV10": 3.62, "HSE06-D3(BJ)": 4.14}, "dipole_e_Å": 0.7, "other_bonds_since_the_reactants": "N142–Hf159 parted"}, {"state": "the path's end", "is": "a minimum", "energy_eV": -0.14, "lengths_Å": {"H188–N162": 1.02, "Hf159–N187": 2.14, "N187–H188": 2.32, "Hf159–N162": 2.37}, "stiff_vibrations_per_cm": [1484, 1547, 3411, 3482, 3566], "bonded_neighbours_Å": {"Hf159": "N134 2.04, N184 2.05, N174 2.09, N187 2.14, N162 2.37", "N162": "H188 1.02, C163 1.47, C161 1.48, Hf159 2.37", "N187": "H189 1.01, H190 1.01, Hf159 2.14", "H188": "N162 1.02"}, "bader_charges_e": {"Hf159": 2.52, "N162": -1.13, "N187": -1.34, "H188": 0.39}, "gap_eV": {"r²SCAN+rVV10": 3.38, "HSE06-D3(BJ)": 3.85}, "dipole_e_Å": 1.0, "other_bonds_since_the_reactants": "N142–Hf159 parted"}, {"state": "the surface after the step", "is": "a minimum", "lengths_Å": {"Hf159–N187": 2.05}, "stiff_vibrations_per_cm": [1541, 3531, 3618], "bonded_neighbours_Å": {"Hf159": "N174 2.02, N184 2.03, N134 2.04, N187 2.05", "N187": "H190 1.01, H189 1.01, Hf159 2.05"}, "bader_charges_e": {"Hf159": 2.46, "N187": -1.36}, "gap_eV": {"r²SCAN+rVV10": 3.63, "HSE06-D3(BJ)": 4.16}, "band_edges_from_the_vacuum_eV": {"r²SCAN+rVV10": {"highest_filled": -4.42, "lowest_empty": -0.79}, "HSE06-D3(BJ)": {"highest_filled": -5.01, "lowest_empty": -0.86}}, "dipole_e_Å": 0.62, "other_bonds_since_the_reactants": "N142–Hf159 parted"}, {"state": "the leaving gas", "is": "a molecule of C₃H₉N", "lengths_Å": {"H188–N162": 1.01}, "stiff_vibrations_per_cm": [1473, 3492], "bonded_neighbours_Å": {"N162": "H188 1.01, C163 1.45, C161 1.45", "H188": "N162 1.01"}, "bader_charges_e": {"N162": -1.03, "H188": 0.33}, "homo_lumo_gap_eV": {"r²SCAN+rVV10": 5.15, "HSE06-D3(BJ)": 5.6}}]}, "structures": {"about": "Positions in Å of the reacting groups and the atoms that hold them, with the vacuum along +z. The slab is periodic in its plane, so two bonded atoms may be printed a cell apart. The minima and saddles are r²SCAN+rVV10's.", "the path's start": "N134 1.99 8.98 14.49; Hf159 2.26 9.49 16.48; C160 -1.22 7.83 17.98; C161 0.04 7.46 17.21; N162 1.27 8.10 17.65; C163 1.70 7.61 18.95; H164 -1.43 8.90 17.92; H165 -1.14 7.57 19.03; H166 -2.09 7.29 17.58; H167 0.16 6.36 17.26; H168 -0.10 7.68 16.14; H169 1.04 7.92 19.77; H170 2.70 7.99 19.17; H171 1.74 6.51 18.97; N174 4.13 8.88 17.12; N184 2.77 11.44 17.07; N187 0.21 10.69 16.46; H188 0.02 10.98 17.41; H189 0.31 11.54 15.88; H190 -0.61 10.19 16.13", "the saddle": "N134 1.95 8.98 14.48; Hf159 2.04 9.62 16.42; C160 -1.00 6.59 17.68; C161 0.31 7.15 17.14; N162 0.74 8.39 17.77; C163 1.10 8.26 19.17; H164 -1.79 7.35 17.64; H165 -0.91 6.26 18.72; H166 -1.32 5.73 17.09; H167 1.10 6.39 17.22; H168 0.18 7.35 16.07; H169 0.27 7.93 19.79; H170 1.43 9.23 19.55; H171 1.94 7.56 19.30; N174 3.76 8.79 17.16; N184 2.53 11.54 16.95; N187 -0.16 10.42 16.61; H188 -0.01 9.38 17.40; H189 -0.34 11.26 17.15; H190 -0.95 10.29 15.98", "the path's end": "N134 1.95 8.98 14.49; Hf159 1.98 9.60 16.44; C160 -0.79 6.18 17.67; C161 0.34 6.99 17.05; N162 0.84 8.10 17.89; C163 1.47 7.67 19.14; H164 -1.62 6.84 17.94; H165 -0.47 5.65 18.56; H166 -1.16 5.45 16.95; H167 1.20 6.36 16.82; H168 0.01 7.43 16.10; H169 0.79 7.12 19.79; H170 1.84 8.54 19.67; H171 2.33 7.04 18.90; N174 3.72 8.74 17.24; N184 2.70 11.45 16.95; N187 0.05 10.50 16.58; H188 0.06 8.72 18.08; H189 -0.21 11.20 17.27; H190 -0.79 10.28 16.06"}, "run_times": ["search for the lowest product with the learned potential PET-MAD and D3(BJ), 3 runs (190 to 208 atoms): 548 to 1,248 s each on 16 vCPUs (AMD EPYC, Intel Xeon).", "first guesses at the step's saddles with the learned potential PET-MAD and D3(BJ), 3 runs (190 to 208 atoms): 769 to 1,468 s each on 16 vCPUs (AMD EPYC, Intel Xeon).", "relaxations with a learned potential, and not DFT, 4 runs (177 to 195 atoms): 51 to 78 s each on one shared H100.", "checks of the proposed structures with the learned potential PET-MAD and D3(BJ), 4 runs (190 to 208 atoms): 103 to 2,851 s each on 8 vCPUs (AMD EPYC).", "r²SCAN+rVV10 relaxation in our DFT code, with the learned potential PET-MAD choosing the steps, 21 runs (159 to 195 atoms): 34 to 935 s each on 16 vCPUs (AMD EPYC, Intel Xeon, Intel Xeon 6975P-C).", "r²SCAN+rVV10 single point in our DFT code, with a search for lower electronic states, 24 runs (159 to 195 atoms): 48 to 306 s each on 16 vCPUs (AMD EPYC, Intel Xeon).", "r²SCAN+rVV10 relaxation of a molecule in our DFT code, with the learned potential PET-MAD choosing the steps (49 atoms): 59 s on 16 vCPUs (AMD EPYC).", "r²SCAN+rVV10 single point of a molecule in our DFT code, with a search for lower electronic states (49 atoms): 69 s on 16 vCPUs (AMD EPYC).", "r²SCAN+rVV10 relaxation of a molecule in our DFT code, with the learned potential PET-MAD choosing the steps, 3 runs (4 to 13 atoms): 14 to 96 s each on 8 vCPUs (AMD EPYC, Intel Xeon).", "r²SCAN+rVV10 single point of a molecule in our DFT code, with a search for lower electronic states, 3 runs (4 to 13 atoms): 14 to 85 s each on 8 vCPUs (AMD EPYC, Intel Xeon).", "search for the step's paths with the learned potential PET-MAD and D3(BJ) (190 atoms): 15,417 s on 16 vCPUs (AMD EPYC).", "searches for saddles and their ends with a learned potential, and not DFT, 3 runs (190 atoms): 50 to 648 s each on one shared H100.", "turning groups about their bonds, with no energies: 6 s on 4 vCPUs (AMD EPYC).", "r²SCAN+rVV10 search for saddles and their ends in our DFT code, with the learned potential PET-MAD choosing the steps (190 atoms): 5,347 s on 16 vCPUs (Intel Xeon).", "rev-vdW-DF2 single point in our DFT code, with a search for lower electronic states, 2 runs (177 to 186 atoms): 89 to 109 s each on 16 vCPUs (AMD EPYC 9755, Intel Xeon).", "RPBE single point in our DFT code, with a search for lower electronic states, 2 runs (177 to 186 atoms): 47 to 56 s each on 16 vCPUs (Intel Xeon).", "HSE06-D3(BJ) single point in our DFT code, with a search for lower electronic states, 2 runs (177 to 186 atoms): 191 to 274 s each on 16 vCPUs (AMD EPYC, Intel Xeon).", "ωB97M-V single point in our DFT code, with a search for lower electronic states, 2 runs (177 to 186 atoms): 694 to 1,110 s each on 16 vCPUs (AMD EPYC).", "rev-vdW-DF2 single point of a molecule in our DFT code, with a search for lower electronic states, 2 runs (4 to 13 atoms): 11 to 17 s each on 8 vCPUs (AMD EPYC).", "RPBE single point of a molecule in our DFT code, with a search for lower electronic states, 2 runs (4 to 13 atoms): 7 to 13 s each on 8 vCPUs (AMD EPYC).", "HSE06-D3(BJ) single point of a molecule in our DFT code, with a search for lower electronic states, 2 runs (4 to 13 atoms): 15 to 25 s each on 8 vCPUs (AMD EPYC).", "ωB97M-V single point of a molecule in our DFT code, with a search for lower electronic states, 2 runs (4 to 13 atoms): 38 to 60 s each on 8 vCPUs (AMD EPYC).", "rev-vdW-DF2 single points on 4 structures in our DFT code, with a search for lower electronic states (190 atoms): 346 s on 16 vCPUs (Intel Xeon).", "RPBE single points on 4 structures in our DFT code, with a search for lower electronic states (190 atoms): 469 s on 16 vCPUs (Intel Xeon).", "HSE06-D3(BJ) single points on 4 structures in our DFT code, with a search for lower electronic states (190 atoms): 903 s on 16 vCPUs (AMD EPYC).", "ωB97M-V single points on 4 structures in our DFT code, with a search for lower electronic states (190 atoms): 2,783 s on 16 vCPUs (AMD EPYC).", "r²SCAN+rVV10 force constants by finite differences in our DFT code, 5 runs (177 to 190 atoms): 893 to 2,973 s each on 16 vCPUs (AMD EPYC 9755, Intel Xeon).", "r²SCAN+rVV10 force constants by finite differences in our DFT code, 2 runs (4 to 13 atoms): 47 to 179 s each on 8 vCPUs (AMD EPYC, Intel Xeon)."]}